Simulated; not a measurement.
{"formula": "SrMnC", "space_group": "P4/nmm", "property": "altermagnetism and spin splitting", "method": {"name": "r²SCAN+rVV10", "program": "dft", "known_error": "Its classing of a given order agreed with a second analysis for all 137 antiferromagnets in our tests, so it is as sure as the calculated order and structure."}, "notes": ["The remaining notes are on the crystal's structure and ground state.", "r²SCAN+rVV10 can give a metal moments that are too large, or that the real one lacks, and can choose the wrong order."], "structure": {"origin_choice": 2, "cell": {"a": 3.482, "c": 9.015}, "sites": [["Sr", "2c", 0.25, 0.25, 0.2975], ["Mn", "2a", 0.75, 0.25, 0], ["C", "2c", 0.25, 0.25, 0.8884]], "relaxed_in": "r²SCAN+rVV10", "starting_structure": "a calculated one from the Alexandria database"}, "values": {"is_altermagnet": false, "largest_spin_moment_within_a_sphere_μB": 1.94}, "ground_state": {"method": "r²SCAN+rVV10", "program": "dft", "energy_above_hull_meV_per_atom": 47, "magnetic_order": "antiferromagnetic"}, "notes_on_the_results": {"notes": ["In the calculated order, spins are parallel out to 8.88 Å, and opposed in all of the Mn–Mn pairs at 9.01 Å and in all at 9.35 Å. The real crystal's pattern can be another.", "It isn't an altermagnet, since a translation takes one spin's atoms to the other's, which makes the two spins' bands the same at every k-point. None of the orders that were searched is one."]}}